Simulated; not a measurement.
{"formula": "RbPaI2Br8", "space_group": "P-1", "property": "electric field gradients and quadrupole couplings", "method": {"name": "r²SCAN+rVV10", "program": "dft", "known_error": "In our tests on 74 crystals, 83 quadrupole couplings of various elements lay typically 10% from the measured ones, and within 25% four times in five, though small ones can be far off."}, "notes": ["The gradients are for atoms at rest. Vzz is the tensor's principal value of largest size. A coupling is the size of eQVzz/h, for the isotope's tabulated quadrupole moment Q (Stone, IAEA, INDC(NDS)-0833, 2021). A site's number counts its element's sites in the structure's order. The gradients are calculated with harder PAW data than usual, which can change the gradients at elements other than Pa by about a tenth.", "Spin–orbit coupling is left out, which can move the gradients at and beside Pa and I. In our tests it moved some heavy elements' by next to nothing, and Bi's in Bi₂Se₃ by over half.", "The remaining notes are on the crystal's structure and ground state.", "Few compounds of Pa have been made, so a missing competing phase is likelier than usual.", "Where empty 5f levels set the gap, that in r²SCAN+rVV10 can be far narrower than a hybrid functional's, and we haven't tested it against measurement.", "With spin–orbit coupling a gap in r²SCAN+rVV10 is usually too narrow, so it needn't be nearer the real one than the gap without."], "caution": "The crystal's structure or ground state is in some doubt; see the notes after the results.", "values": {"sites": {"Rb": {"Vzz_1e21_V_per_m2": 1.98, "asymmetry": 0.37, "isotope": "87Rb", "quadrupole_coupling_size_MHz": 6.39, "highest_NQR_line_MHz": 3.27}, "Pa": {"Vzz_1e21_V_per_m2": 11.2, "asymmetry": 0.28, "Vzz_axis": "towards a neighbouring Br"}, "I": {"Vzz_1e21_V_per_m2": 167, "asymmetry": 0.06, "isotope": "127I", "quadrupole_coupling_size_MHz": 2773, "highest_NQR_line_MHz": 831}, "Br1": {"Vzz_1e21_V_per_m2": 7.37, "asymmetry": 0.64, "isotope": "79Br", "quadrupole_coupling_size_MHz": 55.0, "highest_NQR_line_MHz": 29.4}, "Br2": {"Vzz_1e21_V_per_m2": 7.71, "asymmetry": 0.55, "isotope": "79Br", "quadrupole_coupling_size_MHz": 57.5, "highest_NQR_line_MHz": 30.2}, "Br3": {"Vzz_1e21_V_per_m2": 13.6, "asymmetry": 0.77, "isotope": "79Br", "quadrupole_coupling_size_MHz": 102, "highest_NQR_line_MHz": 55.7}, "Br4": {"Vzz_1e21_V_per_m2": 77.7, "asymmetry": 0.09, "isotope": "79Br", "quadrupole_coupling_size_MHz": 580, "highest_NQR_line_MHz": 291}}}, "structure": {"cell": {"a": 7.517, "b": 7.635, "c": 8.951, "alpha": 100.48, "beta": 88.5, "gamma": 117.35}, "sites": [["Rb", "1a", 0, 0, 0], ["Pa", "1b", 0, 0, 0.5], ["I", "2i", 0.6655, 0.4687, 0.8062], ["Br", "2i", 0.203, 0.8674, 0.6522], ["Br", "2i", -0.0953, 0.6848, 0.271], ["Br", "2i", 0.3415, 0.2186, 0.3593], ["Br", "2i", 0.3664, 0.782, 1.03]], "relaxed_in": "r²SCAN+rVV10", "starting_structure": "a calculated one from the Alexandria database"}, "ground_state": {"method": "r²SCAN+rVV10", "program": "dft", "energy_above_hull_meV_per_atom": 29, "magnetic_order": "none"}, "notes_on_the_results": {"notes": ["The remaining notes are on the crystal's structure and ground state.", "The crystal's relaxation moved far from the starting structure.", "The crystal's strongest bonds, judged by their lengths, formed layers before its relaxation, and now form a three-dimensional network."]}, "run_times": {"this_property": ["r²SCAN+rVV10 single point with electric field gradients (12 atoms, 100 k-points, 800 eV cutoff): 90 s on 16 vCPUs (Intel Xeon)."]}}